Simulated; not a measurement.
{"formula": "CuCrO2", "space_group": "R-3m", "property": "the elastic constants, and the bulk, shear and Young's moduli", "method": {"name": "small strains, starting from the crystal as relaxed in r²SCAN", "program": "VASP 6.6.1", "run_in": "r²SCAN", "as_run": ["VASP strained the relaxed crystal, in r²SCAN."], "by_quantity": ["bulk modulus: r²SCAN, Hill's mean"], "in_general": "The cell is strained slightly along each independent direction, its atoms are relaxed, and the elastic constants are read from the stresses, in the ground state's own method and magnetic order. The moduli are Hill's means for a dense polycrystal at 0 K. They say how a perfect crystal gives at first, and nothing of when it yields or breaks. Our DFT code, VASP or ABINIT gives the forces and stresses, and our own scripts fit the constants to them. Outside our DFT code they also relax the atoms, and they correct VASP's stress for its cutoff."}, "notes": ["VASP strained the relaxed crystal, in r²SCAN."], "caution": "Some of these results are doubtful; see the notes after them.", "structure": {"cell": {"a": 2.959, "c": 17.136}, "sites": [["Cu", "3a", 0, 0, 0], ["Cr", "3b", 0, 0, 0.5], ["O", "6c", 0, 0, 0.1073]], "relaxed_in": "r²SCAN", "starting_structure": "a measured one from the Crystallography Open Database"}, "values": {"bulk_modulus_in_GPa": 175, "shear_modulus_in_GPa": 60, "Young's_modulus_in_GPa": 161}, "notes_on_the_results": {"notes": ["Elastic constants in GPa (atoms relaxed under strains of about 1%, x along a and y in the plane of a and b, averaged over magnetic domains): C₁₁ = 238, C₁₂ = 84.1, C₁₃ = 139, C₃₃ = 499, C₄₄ = 31.8, C₁₄ = −4.2.", "A polycrystal, by Hill's mean: bulk modulus 175 GPa, shear modulus 59.8 GPa, Young's modulus 161 GPa, Poisson's ratio 0.35. The crystal is so anisotropic that the mean is only a rough guide, since Reuss's and Voigt's bounds put the shear modulus between 50.6 and 69.0 GPa."]}, "run_times": {"this_calculation": ["The learned potential PET-OMat, finite-difference Hessian to precondition DFT's relaxation, 9 runs (16 atoms): 8 to 14 s each on 4 vCPUs (Intel Xeon), summing to 1.8 min.", "VASP, r²SCAN relaxation in a fixed cell for the elastic constants, 5 runs (16 atoms, 120 k-points, spin-polarised): from 14 min (2 steps) to 19 min (3 steps) on 16 vCPUs, summing to 83 min.", "VASP, r²SCAN relaxation in a fixed cell for the elastic constants, 4 runs (16 atoms, 120 k-points, spin-polarised): from 14 min (3 steps) to 23 min (4 steps) on 32 vCPUs, summing to 76 min.", "Together these used 63 vCPU-hours."]}}